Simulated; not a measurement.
{"formula": "K2Zn(CN)4", "space_group": "Fd-3m", "property": "relaxed structure and ground state", "method": {"name": "revPBE+D3", "program": "dft", "in_general": "The crystal is relaxed with density functional theory in a plane-wave PAW code, using revPBE+D3, with spin. That is revPBE, a GGA functional, with the D3(BJ) correction for dispersion forces. DFT starts from a learned potential's guess (PET-MAD or PET-OMat) where that lies near the starting structure, and from the starting structure too where the guess goes far. A few collinear magnetic orders are tried wherever a moment survives, and the relaxation keeps the starting symmetry unless such an order lowers it. All this is at 0 K, for perfectly ordered crystals, without zero-point energy, spin–orbit coupling or a Hubbard U."}, "values": {"volume_Å3_per_atom": 23.16, "density_g_per_cm3": 1.61, "formation_energy_eV_per_atom": -0.112, "band_gap_eV": 6.11, "least_direct_gap_eV": 6.18, "magnetic_order": "none"}, "structure": {"origin_choice": 2, "cell": {"a": 12.678}, "sites": [["K", "16c", 0, 0, 0], ["Zn", "8b", 0.375, 0.375, 0.375], ["C", "32e", 0.2835, 0.2835, 0.2835], ["N", "32e", 0.2302, 0.2302, 0.2302]], "relaxed_in": "revPBE+D3", "starting_structure": "a calculated one from the Materials Project", "before_relaxation": {"space_group": "Fd-3m", "origin_choice": 2, "cell": {"a": 12.698}, "sites": [["K", "16c", 0, 0, 0], ["Zn", "8b", 0.375, 0.375, 0.375], ["C", "32e", 0.2835, 0.2835, 0.2835], ["N", "32e", 0.2301, 0.2301, 0.2301]]}}, "notes_on_the_results": {"notes": ["Relaxed K₂Zn(CN)₄: space group Fd-3m, 22 atoms in the primitive cell, 23.16 Å³ per atom, 1.61 g/cm³", "Neighbours: K has 6 N at 2.94 Å [KN₆ octahedron, angles 80 to 100°]. Zn has 4 C at 2.01 Å [ZnC₄ tetrahedron]. C has 1 N at 1.17 Å and 1 Zn at 2.01 Å (N–C–Zn 180°). N has 1 C at 1.17 Å and 3 K at 2.94 Å.", "Formation energy: −0.112 eV per atom, from bcc K (space group Im-3m), hcp Zn (space group P6_3/mmc), graphite (space group P6_3/mmc) and N₂ molecules.", "Magnetism: no moments survive from a start with parallel spins.", "Band gap (revPBE+D3): 6.11 eV, indirect, from X to Γ. The least direct gap is 6.18 eV, at Γ."]}, "run_times": {"this_calculation": ["The learned potential PET-MAD, first guess at the structure, which DFT may not use (22 atoms): 9 s on 4 vCPUs (AMD EPYC).", "revPBE+D3 single point, 2 runs (22 atoms): 8 s (3×3×3 k-mesh, spin-polarised) and 18 s (5×5×5 k-mesh) on 4 vCPUs.", "revPBE+D3 relaxation (22 atoms, 3×3×3 k-mesh, 6 steps): 9 s on 4 vCPUs (AMD EPYC).", "revPBE+D3 single point with band energies, 2 runs (22 atoms, 3×3×3 k-mesh): 14 s (bands at 22 k-points) and 23 s (bands at 17 k-points) on 4 vCPUs.", "s-dftd3, D3 dispersion energies at several volumes (22 atoms): 1 s on 4 vCPUs (Intel Xeon).", "Together these used 5.5 vCPU-minutes."]}}